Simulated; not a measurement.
{"formula": "BaMoO4", "space_group": "P2_1/m", "property": "point defect", "of": {"defect": "Ba vacancy"}, "method": {"name": "r²SCAN supercell at one k-point, searched from several starting structures in PBEsol, corrected for its size, and set against HSE06's band edges", "program": "VASP 6.6.1, with our DFT code for the band edges and the permittivity, and pydefect 0.10.1 for the correction"}, "notes": ["Charges from +2 to −2 were calculated, in a supercell of 48 atoms whose images lie 9.5 Å apart. There, at one mean-value k-point, away from Γ, VASP relaxed 34 defect structures with PBEsol, and then, with r²SCAN, the best at each charge that the defect held. A relaxation stops, often at its first step in the second functional, once it is predicted to gain under 4 meV more in the first or 8 meV in the second, and that gain is counted. One that runs out of steps may have up to 50 meV left. The size correction (after Kumagai and Oba) uses a static permittivity of 7.8 to 12.2 by axis.", "Only the nearest neighbours are listed, so longer bonds may be left out.", "The remaining notes are on the crystal's structure and ground state.", "In a wide-gap oxide of Ti, V, Nb, Ta, Mo or W, the gap in r²SCAN is typically 0 to 15% below the measured edge of absorption, by our tests."], "caution": "Some of these results are doubtful; see the notes after them.", "values": {"stable_charges": null, "transition_levels": null, "formation_energy_with_fermi_level_at_valence_band_top_eV": null, "formation_energy_with_fermi_level_in_mid_gap_eV": null}, "structure": {"cell": {"a": 4.746, "b": 5.871, "c": 7.492, "beta": 98.77}, "sites": [["Ba", "2e", 0.1579, 0.25, 0.3157], ["Mo", "2e", 0.4341, 0.25, 0.789], ["O", "2e", 0.3615, 0.25, 0.012], ["O", "2e", 0.8044, 0.25, 0.7893], ["O", "4f", 0.3055, 0.0088, 0.6559]], "relaxed_in": "r²SCAN", "starting_structure": "a calculated one from the Alexandria database"}, "ground_state": {"method": "r²SCAN", "program": "our DFT code", "energy_above_hull_meV_per_atom": 55, "magnetic_order": "none"}, "notes_on_the_results": {"notes": ["The band edges are HSE06's, by our DFT code, 5.6 eV apart. Aligned by the mean electrostatic potential, HSE06's valence-band top lies 0.72 eV below r²SCAN's, and its conduction-band bottom 0.38 eV above r²SCAN's, whose gap is 4.50 eV with the supercell's settings. Unless it is said below, a deep level stays put while those edges move, so its depth changes by that edge's shift.", "The defect's levels aren't settled, since at a charge of +2, +1 and 0 the whole cell rearranged. Started from the same rearrangement, the perfect supercell gains nothing that matters in PBEsol, so the rearrangement is the defect's own, and reaches too far for this cell.", "The study goes on without counting those runs of the defect, so none of the numbers below is settled. That leaves no calculated state at a charge of +2 and +1, though one there may be stable. It may lie far lower, so any formation energy below may be far too high, and any charge beyond those that were calculated is a guess. As the Fermi level rises through the gap, the defect's charge goes from 0 to −1, then −2. (0/−1) isn't settled: it comes out 1.11 eV above the valence-band top and 4.48 eV below the conduction-band bottom, but would move towards the trapped hole's level by as much as that one is too deep. The crossing (0/−2) doesn't depend on that, and lies 1.44 eV above the valence-band top. (−1/−2) lies 1.78 eV above the valence-band top and 3.82 eV below the conduction-band bottom: its hole traps itself on a pair of O that were 2.77 Å apart. That comes from the closed shell's own orbital, counted from the band edge, which avoids the self-interaction that spreads such a carrier. This level moves with that edge, so HSE06's shift is no part of its depth.", "At a charge of −2, its 9 nearest O (at first 2.60 to 3.05 Å away) move about 0.15 Å outwards. At a charge of 0, one O atom nearby moves 1.5 Å towards the site, and then has 1 Mo at 1.73 Å and 1 Ba at 2.61 Å, while 3 other O atoms move 0.9 to 1.1 Å, and two O have formed a bond of 1.49 Å. At a charge of −1 the defect has the trapped hole. It is shared by two O, which close from 2.77 to 2.32 Å and hold 61% and 31% of its orbital.", "Formation energy, not settled: 1.61 eV with the Fermi level in mid-gap (4.32 eV at the valence-band top and −3.98 eV at the conduction-band bottom), under the conditions of growth that favour the defect most, with a chemical potential, counted from the element at 0 K, of −6.74 eV for Ba, in equilibrium with O₂ gas at 1000 K and 1 bar and solid BaMo₃O₁₀ from the Materials Project. Under the conditions that favour it least, it costs 3.20 eV more. Where the energy is below zero, the defect would form until it had moved the Fermi level.", "At a charge of −1 the defect can capture an electron from the conduction-band bottom, which frees 3.82 eV. Its luminescence isn't settled, since its levels aren't, so these numbers are only for information. The atoms then move, by 9.0 amu^½ Å in mass-weighted distance, and give 2.03 eV to phonons, so the emission peaks at 1.79 eV. Of that relaxation, 0.34 eV is the correction for the cell's size, mostly for the ions' polarisation beyond it. The motion and its forces are only those within the cell. By the forces that set off that motion, the phonons' mean energy is 47 meV, and so the Huang–Rhys factor is 43. That makes the band 0.73 eV wide at half its height in the cold, and 0.86 eV at 300 K. The two states' parabolas cross 0.39 eV up, which is the classical barrier to capture without light. Any error in HSE06's gap passes into these energies.", "At a charge of +2, +1 and 0 at least one starting structure didn't settle, or rearranged the whole cell, and is left out. At a charge of 0 or above, the vacancy's holes can bond the anions around it in many ways. So further starting structures brought those anions together, or moved one towards the empty site. The most promising new structures, if any, were also relaxed in r²SCAN, and count where it finds them clearly lower. A still lower one isn't ruled out.", "These further numbers aren't settled. States at a charge of +2, +1 and 0 aren't counted, since the whole cell rearranged. If they are counted, then by r²SCAN's own states, at +2, +1, 0, −1 and −2, without the trapped one, (+2/0) lies 1.18 eV above the valence-band top, (0/−2) lies 2.15 eV above the valence-band top and the uncounted state at a charge of +1 misses being stable by 0.35 eV.", "The remaining notes are on the crystal's structure and ground state.", "The crystal lies 55 meV per atom above another structure of this formula, a measured one (COD 2300459) in space group I4_1/a."], "on_the_method": {"known_error": "This sort of defect wasn't checked systematically, but donors' levels deeper than 0.1 eV were 0.4 eV from measured ones on average, and anion vacancies' 0.6 eV; formation energies were 0.5 eV off for Schottky and Frenkel pairs, nearly all in halides, and a like calculation of neutral oxygen vacancies was 0.8 eV off."}}, "run_times": {"this_property": ["Our DFT code, r²SCAN single point (12 atoms, 40 k-points): 5 s on 4 vCPUs (AMD EPYC).", "Our DFT code, HSE06 single point with band energies (12 atoms, 30 k-points, bands at 9 k-points): 47 s on 16 vCPUs (AMD EPYC).", "Our DFT code, r²SCAN single point with band energies (12 atoms, 90 k-points, bands at 4 k-points): 6 s on 4 vCPUs (AMD EPYC).", "Our DFT code, r²SCAN DFPT Γ-point phonons, permittivity and Born charges with their ground state (12 atoms, 40 k-points, further k-points of its own for the field's response): 26 s on 16 vCPUs (Intel Xeon).", "pydefect, finite-size charge corrections, 37 runs: 1 to 5 s each on 4 vCPUs, summing to 85 s.", "Its runs, timed or not, include those on the perfect crystal, and any on an element, but not those behind its hull of competing phases."]}}